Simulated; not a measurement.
{"formula": "MgTiB4", "space_group": "P6/mmm", "property": "plasma frequency and Fermi velocity", "method": {"name": "r²SCAN", "program": "The DFT code and BoltzTraP2 26.3.1", "known_error": "In our tests on 28 metals, its plasma frequencies missed the measured ones by 13% in the median and were mostly too high, most of all in the magnets Fe and FeSn, at 1.7 and 2.6 times the measured."}, "notes": ["BoltzTraP2 interpolated the bands from 312 irreducible k-points. The sums over the Fermi surface are at 300 K, without spin–orbit coupling. The plasma frequency is Drude's, unscreened. All electrons are taken to have one mean free path λ, which isn't calculated. Correlations that make electrons heavier are left out."], "values": {"plasma_frequency_eV": 4.43, "rms_fermi_velocity_1e5_m_per_s": 7.27, "resistivity_times_mean_free_path_1e-16_ohm_m2": 18.6, "lowest_plasma_frequency_eV": 4.2, "highest_plasma_frequency_eV": 4.86, "resistivity_times_mean_free_path_along_best_axis_1e-16_ohm_m2": 15.2, "resistivity_times_mean_free_path_along_worst_axis_1e-16_ohm_m2": 20.9}, "structure": {"cell": {"a": 3.038, "c": 6.807}, "sites": [["Mg", "1a", 0, 0, 0], ["Ti", "1b", 0, 0, 0.5], ["B", "4h", "1/3", "2/3", 0.2656]], "relaxed_in": "r²SCAN", "starting_structure": "a calculated one from the Open Quantum Materials Database"}, "ground_state": {"method": "r²SCAN", "program": "dft", "energy_above_hull_meV_per_atom": 24, "magnetic_order": "none"}, "notes_on_the_results": {"notes": ["The plasma frequency is 4.20 eV in the ab plane and 4.86 along c, with a root mean square of 4.43. On their own k-mesh, these sums have 0.13 states per eV and atom at the Fermi level.", "The resistivity times λ is 20.9 × 10⁻¹⁶ Ω m² in the ab plane and 15.2 along c, with a harmonic mean of 18.6."]}, "run_times": {"this_property": ["r²SCAN single point with band energies, 3 runs (6 atoms, 1,014 k-points): from 7 s (bands at 108 k-points) to 8 s (bands at 320 k-points) on 4 vCPUs (AMD EPYC), summing to 23 s.", "BoltzTraP2, band interpolation and Boltzmann transport, 2 runs (6 atoms, 4 bands): 6 s (108 irreducible k-points) and 7 s (312 irreducible k-points) on 4 vCPUs (AMD EPYC).", "Together these used 2.4 vCPU-minutes."]}}